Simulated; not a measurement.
{"formula": "Ti(CO3)2", "space_group": "P2_1/c", "property": "surface energy and band edges", "of": {"face": "(0 0 1)", "terminations": ["half a plane of O, with C at 0.14 Å beneath it as cut", "half a plane of O, with Ti at 0.97 Å beneath it as cut"]}, "method": {"name": "r²SCAN on a slab, with HSE06 for the band edges that are marked so", "program": "dft", "known_error": "In our tests on ten faces, ionisation energies were on average 0.4 eV off in HSE06 and 0.8 in r²SCAN, and up to 1.1 and 1.7 too low (MgO), and seven faces' affinities 0.3 and 0.4 eV off on average, and up to 0.9 and 1.2; the surface energy is untested."}, "notes": ["The band edges are the crystal's own, and leave out the face's states in the gap, which either side may hold.", "The cut leaves half of one plane on each side, and a face that ends in a whole plane can have very different values.", "The cut breaks 5.3 Ti–O (1.91 to 2.00 Å) and 2.6 C–O (1.28 Å) bonds per nm², for the two new faces together.", "The slab's two sides differ, so its energy and stress are their means, and any pair of numbers is in the order of the terminations.", "The slab is bare and stoichiometric. A learned potential (PET-OMat) chose its cut and starting positions, from which r²SCAN relaxed it, with its middle held. A reconstruction may have been missed.", "The remaining notes are on the crystal's structure and ground state.", "The gap in r²SCAN is typically 20 to 30% too narrow, by our tests."], "caution": "Some of these results are doubtful; see the notes after them.", "structure": {"cell": {"a": 4.716, "b": 8.043, "c": 6.383, "beta": 120.23}, "sites": [["Ti", "2a", 0, 0, 0], ["C", "4e", 0.3687, 0.1926, 0.7989], ["O", "4e", 0.2077, 0.0734, 0.8235], ["O", "4e", 0.2385, 0.1622, 0.2451], ["O", "4e", 0.3503, 0.6704, 0.6759]], "relaxed_in": "r²SCAN", "starting_structure": "a calculated one from the Open Quantum Materials Database", "slab": {"atoms": 54, "thickness_A": 16.5, "surface_cell": {"a": 4.72, "b": 8.04, "gamma": 90.0}}}, "values": {"mean_surface_energy_J_per_m2": 0.5, "ionisation_energy_eV": [7.83, 8.99], "electron_affinity_eV": [5.52, 6.68], "ionisation_energy_hse06_eV": [8.76, 9.91], "electron_affinity_hse06_eV": [5.22, 6.38], "filled_surface_states_above_valence_top_eV": 0.66, "mean_tensile_surface_stress_averaged_over_directions_N_per_m": -0.2, "outer_atoms_move_out_from_slab_middle_A": [{"O": 1.34}, {"O": 0.27}]}, "ground_state": {"method": "r²SCAN", "program": "dft", "energy_above_hull_meV_per_atom": 47, "magnetic_order": "none"}, "notes_on_the_results": {"notes": ["Relaxing moves O atoms by up to 1.4 Å, so the values are of a face that has rearranged, and may no longer end as it was cut.", "Another cut of this face gives 0.55 J/m²."]}, "run_times": {"this_property": ["The learned potential PET-OMat, first guess at the structure, which DFT may not use (18 atoms): 14 s on 4 vCPUs (AMD EPYC).", "The learned potential PET-OMat, screening and relaxations of candidate slabs, 3 runs (at most 128 atoms): from 5.5 min (1 face) to 13 min (13 faces) on 16 vCPUs, summing to 24 min.", "r²SCAN single point, 11 runs: from 10 s (54 atoms, 6 k-points, cell with vacuum) to 96 s (54 atoms, 84 k-points, cell with vacuum) on 16 vCPUs (AMD EPYC), summing to 5.0 min.", "r²SCAN single point, 4 runs: from 11 s (18 atoms, 60 k-points) to 23 s (36 atoms, 6 k-points, cell with vacuum) on 4 vCPUs (AMD EPYC), summing to 66 s.", "r²SCAN single point, 5 runs: from 7 s (18 atoms, 90 k-points) to 87 s (54 atoms, 15 k-points, cell with vacuum) on 4 vCPUs, summing to 3.0 min.", "r²SCAN relaxation in a fixed cell, 3 runs (8 k-points, cell with vacuum): from 57 s (36 atoms, 10 steps) to 2.7 min (36 atoms, 11 steps) on 4 vCPUs, summing to 4.6 min.", "r²SCAN relaxation in a fixed cell, 6 runs (cell with vacuum): from 27 s (36 atoms, 12 k-points, 9 steps) to 44 s (90 atoms, 8 k-points, 9 steps) on 16 vCPUs (AMD EPYC), summing to 3.6 min.", "r²SCAN single point with band energies, 4 runs (cell with vacuum): from 32 s (54 atoms, 15 k-points, bands at 22 k-points) to 73 s (90 atoms, 15 k-points, bands at 22 k-points) on 16 vCPUs (AMD EPYC), summing to 3.2 min.", "r²SCAN single point with band energies, 2 runs (18 atoms, 40 k-points, bands at 1 k-point): 9 to 10 s each on 4 vCPUs (AMD EPYC).", "HSE06 single point with band energies (18 atoms, 40 k-points, bands at 3 k-points): 20 s on 16 vCPUs (AMD EPYC).", "HSE06 single point, 4 runs (cell with vacuum): from 29 s (36 atoms, 6 k-points) to 49 s (54 atoms, 6 k-points) on 16 vCPUs (AMD EPYC), summing to 2.5 min.", "Together these used 11 vCPU-hours.", "These runs were for 5 cuts of its faces together."]}}